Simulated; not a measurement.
{"formula": "YbS", "space_group": "Fm-3m", "property": "the elastic constants, and the bulk, shear and Young's moduli, in a hybrid", "method": {"name": "small strains in a hybrid, starting from the crystal as relaxed in r²SCAN0", "program": "dft", "run_in": "r²SCAN0", "as_run": ["The DFT code strained the relaxed crystal in r²SCAN0. Its stresses aren't corrected for its coarse k-mesh, since r²SCAN may not hold this insulator's state."], "in_general": "The crystal is strained slightly along each independent direction, in the hybrid that relaxed it and its own magnetic order. Each cell's atoms are relaxed on a coarse k-mesh, and r²SCAN's change of stress on a fine one corrects for that, except in a magnetic or correlated insulator, or where a strain nearly closes r²SCAN's gap. The moduli are Hill's means at 0 K. The DFT code relaxes the crystal and each strained cell's atoms, and gives the stresses. Our own scripts combine them and fit the constants."}, "caution": "Some of these results are doubtful; see the notes after them.", "structure": {"cell": {"a": 5.692}, "sites": [["Yb", "4a", 0, 0, 0], ["S", "4b", 0.5, 0.5, 0.5]], "relaxed_in": "r²SCAN0", "starting_structure": "a measured one from the Crystallography Open Database"}, "values": {"bulk_modulus_in_GPa": 62, "shear_modulus_in_GPa": 48, "Young's_modulus_in_GPa": 114}, "notes_on_the_results": {"notes": ["The DFT code strained the relaxed crystal in r²SCAN0. Its stresses aren't corrected for its coarse k-mesh, since r²SCAN may not hold this insulator's state.", "Elastic constants in GPa (atoms relaxed under strains of about 1%): C₁₁ = 152, C₁₂ = 17.2, C₄₄ = 37.8.", "A polycrystal, by Hill's mean: bulk modulus 62.2 GPa, shear modulus 47.8 GPa, Young's modulus 114 GPa, Poisson's ratio 0.19."]}, "run_times": {"this_calculation": ["r²SCAN0 relaxation in a fixed cell for the elastic constants, 3 runs (2 atoms, 1,024 k-points, 1 step): 85 s to 2.3 min each on 16 vCPUs (AMD EPYC), summing to 5.3 min."]}}